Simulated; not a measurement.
{"formula": "Cs3Nb2AsSe11", "space_group": "Cc", "property": "formation and cohesive energy", "units": {"formation energy": "eV per atom", "cohesive energy": "eV per atom"}, "notes": ["The measured volume is a single paper's, mostly at room temperature, and other papers' can differ from it by 1 or 2%.", "These energies are for 0 K, without zero-point motion, and without spin–orbit coupling unless their method names it.", "The starting structure is a measured one from the Crystallography Open Database, with 34 atoms in the primitive cell.", "A method without structure_from relaxed the crystal itself. Its time sums all of its runs on this crystal, with any search of magnetic orders. A method with structure_from starts from that ground state, whose runs its time leaves out, and so does one with relaxed_again_from, which then relaxes the crystal by its own method. Runs on elements and free atoms, which many crystals share, are mostly left out too. Machines differ, so like runs' times can differ severalfold. K-points are counted before symmetry."], "calculated": {"the local density approximation": [{"method": "LDA", "program": "our DFT code", "notes": ["Its PAW files were made for PBE, and in tests two programs' LDA formation energies typically differed by 0.01 eV per atom, and by 0.02 in oxides."], "values": {"formation energy": -0.762}, "volume_above_measured_percent": -7.3, "vCPU_hours": 1.2, "longest_run": "Our DFT code, LDA single point with band energies (34 atoms, 12 k-points, bands at 47 k-points): 66 s on 16 vCPUs (Intel Xeon)"}], "GGAs": [{"method": "AM05", "program": "VASP 6.6.1", "values": {"formation energy": -0.762}, "volume_above_measured_percent": 6.0}, {"method": "BLYP", "program": "our DFT code", "values": {"formation energy": -0.799}, "volume_above_measured_percent": 25.4, "vCPU_hours": 1.3, "longest_run": "Our DFT code, BLYP relaxation (34 atoms, 12 k-points, 14 steps): 83 s on 16 vCPUs (Intel Xeon)"}, {"method": "PBE", "program": "VASP 6.6.1", "values": {"formation energy": -0.778}, "volume_above_measured_percent": 10.7}, {"method": "PBE", "program": "our DFT code", "values": {"formation energy": -0.778}, "volume_above_measured_percent": 10.8, "vCPU_hours": 1.4, "longest_run": "Our DFT code, PBE single point (34 atoms, 36 k-points): 79 s on 16 vCPUs (Intel Xeon)"}, {"method": "PBEsol", "program": "our DFT code", "values": {"formation energy": -0.759}, "volume_above_measured_percent": -1.0, "vCPU_hours": 1.6, "longest_run": "Our DFT code, PBEsol single point (34 atoms, 12 k-points, spin-polarised): 74 s on 16 vCPUs (Intel Xeon)"}, {"method": "PBEsol", "program": "VASP 6.6.1", "values": {"formation energy": -0.758}, "volume_above_measured_percent": -0.9}, {"method": "revPBE", "program": "our DFT code", "values": {"formation energy": -0.746}, "volume_above_measured_percent": 23.6, "vCPU_hours": 1.6, "longest_run": "Our DFT code, revPBE single point (34 atoms, 12 k-points, spin-polarised): 75 s on 16 vCPUs (Intel Xeon)"}, {"method": "RPBE", "program": "our DFT code", "values": {"formation energy": -0.74}, "volume_above_measured_percent": 26.3, "vCPU_hours": 1.4, "longest_run": "Our DFT code, RPBE single point with band energies (34 atoms, 8 k-points, bands at 30 k-points): 99 s on 16 vCPUs (Intel Xeon)"}], "GGAs with dispersion forces": [{"method": "BEEF-vdW", "program": "VASP 6.6.1", "values": {"formation energy": -0.783}, "volume_above_measured_percent": 12.6}, {"method": "optB86b-vdW", "program": "VASP 6.6.1", "values": {"formation energy": -0.784}, "volume_above_measured_percent": -0.4}, {"method": "optB88-vdW", "program": "VASP 6.6.1", "values": {"formation energy": -0.806}, "volume_above_measured_percent": 1.7}, {"method": "PBE+D3", "program": "our DFT code", "values": {"formation energy": -0.737}, "volume_above_measured_percent": -0.9, "vCPU_hours": 1.1, "longest_run": "Our DFT code, PBE+D3 single point with band energies (34 atoms, 12 k-points, bands at 15 k-points): 60 s on 16 vCPUs (Intel Xeon)"}, {"method": "rev-vdW-DF2", "program": "VASP 6.6.1", "values": {"formation energy": -0.772}, "volume_above_measured_percent": 0.2}, {"method": "revPBE+D3", "program": "our DFT code", "values": {"formation energy": -0.689}, "volume_above_measured_percent": -2.1, "vCPU_hours": 1.5, "longest_run": "Our DFT code, revPBE+D3 single point with band energies (34 atoms, 12 k-points, bands at 49 k-points): 3.0 min on 16 vCPUs (Intel Xeon)"}, {"method": "rVV10", "program": "VASP 6.6.1", "values": {"formation energy": -0.75}, "volume_above_measured_percent": 2.3}, {"method": "vdW-DF-cx", "program": "VASP 6.6.1", "values": {"formation energy": -0.772}, "volume_above_measured_percent": -1.9}, {"method": "vdW-DF2", "program": "VASP 6.6.1", "values": {"formation energy": -0.801}, "volume_above_measured_percent": 13.6}, {"method": "vdW-DF3-opt2", "program": "VASP 6.6.1", "values": {"formation energy": -0.77}, "volume_above_measured_percent": -1.4}], "meta-GGAs": [{"method": "LAK", "program": "VASP 6.6.1", "values": {"formation energy": -0.883}, "volume_above_measured_percent": 8.7}, {"method": "MS2", "program": "VASP 6.6.1", "values": {"formation energy": -0.83}, "volume_above_measured_percent": 5.6}, {"method": "revTPSS", "program": "VASP 6.6.1", "notes": ["In our tests this functional took one or more elements, which it isn't run on, to energies that seem too low by over 0.1 eV per atom. A compound could do the same."], "values": {"formation energy": -0.818}, "volume_above_measured_percent": 5.3}, {"method": "r²SCAN", "program": "our DFT code", "values": {"formation energy": -0.906, "cohesive energy": 3.59}, "volume_above_measured_percent": 6.2, "vCPU_hours": 1.8, "longest_run": "Our DFT code, r²SCAN relaxation (34 atoms, 12 k-points, 9 steps): 84 s on 16 vCPUs (AMD EPYC)", "notes_on_the_results": {"notes": ["Its formation energy is from bcc Cs (space group Im-3m), bcc Nb (space group Im-3m), black As (space group Cmce, not its usual form) and trigonal Se (space group P3_121)."]}}, {"method": "r²SCAN", "program": "VASP 6.6.1", "values": {"formation energy": -0.907, "cohesive energy": 3.59}, "volume_above_measured_percent": 6.1, "notes_on_the_results": {"notes": ["Its formation energy is from bcc Cs (space group Im-3m), bcc Nb (space group Im-3m), black As (space group Cmce, not its usual form) and trigonal Se (space group P3_121)."]}}, {"method": "r²SCAN", "program": "ABINIT 10.8.3", "values": {"formation energy": -0.905}, "volume_above_measured_percent": 6.4, "notes_on_the_results": {"notes": ["Its formation energy is from bcc Cs (space group Im-3m), bcc Nb (space group Im-3m), black As (space group Cmce, not its usual form) and trigonal Se (space group P3_121)."]}}, {"method": "r²SCAN+D3", "program": "our DFT code", "values": {"formation energy": -0.891}, "volume_above_measured_percent": 1.1, "vCPU_hours": 1.9, "longest_run": "Our DFT code, r²SCAN+D3 single point with band energies (34 atoms, 12 k-points, bands at 60 k-points): 2.2 min on 16 vCPUs (AMD EPYC)"}, {"method": "r²SCAN+D4", "program": "our DFT code", "values": {"formation energy": -0.892}, "volume_above_measured_percent": 3.0, "vCPU_hours": 1.7, "longest_run": "Our DFT code, r²SCAN+D4 single point with band energies (34 atoms, 12 k-points, bands at 45 k-points): 80 s on 16 vCPUs (Intel Xeon)"}, {"method": "r²SCAN+rVV10", "program": "our DFT code", "values": {"formation energy": -0.901, "cohesive energy": 3.76}, "volume_above_measured_percent": 0.5, "vCPU_hours": 1.5, "longest_run": "Our DFT code, r²SCAN+rVV10 single point (34 atoms, 48 k-points): 95 s on 16 vCPUs (Intel Xeon)"}, {"method": "r²SCAN-L", "program": "VASP 6.6.1", "notes": ["In our tests this functional took one or more elements, which it isn't run on, to energies that seem too low by over 0.1 eV per atom. A compound could do the same."], "values": {"formation energy": -0.875}, "volume_above_measured_percent": 5.2}, {"method": "SCAN", "program": "VASP 6.6.1", "values": {"formation energy": -0.88}, "volume_above_measured_percent": 4.6}], "hybrid functionals": [{"method": "B3LYP", "program": "our DFT code", "values": {"formation energy": -0.891}, "volume_above_measured_percent": 19.8, "vCPU_hours": 6.0, "longest_run": "Our DFT code, B3LYP relaxation (34 atoms, 9 k-points, 10 steps): 6.0 min on 32 vCPUs (AMD EPYC)"}, {"method": "HSE06", "program": "our DFT code", "values": {"formation energy": -0.865}, "volume_above_measured_percent": 8.7, "vCPU_hours": 6.1, "longest_run": "Our DFT code, HSE06 relaxation (34 atoms, 9 k-points, 9 steps): 6.9 min on 32 vCPUs (AMD EPYC)"}, {"method": "HSE06+D3", "program": "our DFT code", "values": {"formation energy": -0.852}, "volume_above_measured_percent": -5.6, "vCPU_hours": 4.7, "longest_run": "Our DFT code, r²SCAN+rVV10 single point with band energies (34 atoms, 12 k-points, bands at 48 k-points): 3.2 min on 16 vCPUs (AMD EPYC)"}, {"method": "HSEsol", "program": "our DFT code", "values": {"formation energy": -0.873}, "volume_above_measured_percent": 0.5, "vCPU_hours": 30, "longest_run": "Our DFT code, HSEsol relaxation (34 atoms, 9 k-points, 9 steps): 45 min on 32 vCPUs (AMD EPYC)"}, {"method": "PBE0", "program": "our DFT code", "values": {"formation energy": -0.879}, "volume_above_measured_percent": 8.5, "vCPU_hours": 5.5, "longest_run": "Our DFT code, PBE0 relaxation (34 atoms, 9 k-points, 10 steps): 5.2 min on 32 vCPUs (Intel Xeon)"}, {"method": "r²SCAN0", "program": "our DFT code", "values": {"formation energy": -0.958}, "volume_above_measured_percent": 5.5, "vCPU_hours": 4.9, "longest_run": "Our DFT code, r²SCAN0 relaxation (34 atoms, 9 k-points, 8 steps): 2.7 min on 32 vCPUs (AMD EPYC)"}, {"method": "r²SCANh", "program": "our DFT code", "values": {"formation energy": -0.929}, "volume_above_measured_percent": 5.9, "vCPU_hours": 5.1, "longest_run": "Our DFT code, r²SCANh relaxation (34 atoms, 9 k-points, 7 steps): 3.9 min on 32 vCPUs (AMD EPYC)"}]}, "without_a_value": [{"methods": ["OFR2 in VASP"], "why": "Our set-up doesn't run it."}]}